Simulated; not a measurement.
{"formula": "Sr2Pt4Al3Sn", "space_group": "P-4m2", "property": "orbital make-up of the electronic states", "method": {"name": "r²SCAN, with Löwdin's projections of the states", "program": "our DFT code", "known_error": "In our tests on 61 crystals, our DFT code and VASP agreed within 0.05 eV on a centre and 1 point on a share nine times in ten, but another choice of orbitals often changes a share by 10 to 60% of itself, and typically moves a centre by 0.1 eV, or by 0.3 for an early metal's d and 0.7 for a metal's p."}, "notes": ["Our DFT code projects the states on free atoms' orbitals, made orthogonal by Löwdin's method, and our own script averages over energy, so counts and shares are approximate.", "A shell's centre is the mean energy of the middle 80% of its filled states, over all its element's atoms, and its marks are the means around their 10% and 90% points. Its count includes its share of the bonds, so a formally empty shell has one too.", "Energies are from the Fermi level, and states are counted down to −12 eV, or −17 for Al 3p, Sn 5s and Sn 5p. A shell may have gaps between its marks, so its centre is a mean and needn't be a level. Weight in a distant band can pull a mark far out, and the centre too.", "Densities of states are of both spins, and are converged to about 5%, except beside narrow peaks and in dips. Those at the Fermi level are averaged over about 0.1 eV, so beside a steep edge they take in its tail.", "The rest of the states lies in shells that aren't named, such as most elements' outer s, or in no orbital, as between the atoms. Most metals' empty p shells aren't projected on, so their neighbours' counts and shares take in part of that weight.", "The empty d shell of Sr is projected on for the shares, and not for the counts.", "The d shell of Sr is wide enough to take in part of the neighbours' states, so its weight at the Fermi level can be too high.", "These states are calculated without spin–orbit coupling, which would split Pt 5d and Sn 5p."], "structure": {"cell": {"a": 4.491, "c": 10.173}, "sites": [["Sr", "2g", 0, 0.5, 0.2396], ["Pt", "1a", 0, 0, 0], ["Pt", "1b", 0.5, 0.5, 0], ["Pt", "2g", 0, 0.5, 0.6384], ["Al", "1c", 0.5, 0.5, 0.5], ["Al", "2g", 0, 0.5, 0.8843], ["Sn", "1d", 0, 0, 0.5]], "relaxed_in": "r²SCAN", "starting_structure": "a calculated one from the Alexandria database"}, "values": {"filled_shells": {"Pt 5d": {"electrons_per_atom": 9.2, "centre_eV": -3.62, "lower_mark_eV": -5.1, "upper_mark_eV": -2.2}, "Al 3p": {"electrons_per_atom": 2.2, "centre_eV": -3.3, "lower_mark_eV": -6.5, "upper_mark_eV": -0.5}, "Sn 5s": {"electrons_per_atom": 1.4, "centre_eV": -7.87, "lower_mark_eV": -9.8, "upper_mark_eV": -2.0}, "Sn 5p": {"electrons_per_atom": 2.9, "centre_eV": -3.47, "lower_mark_eV": -6.6, "upper_mark_eV": -0.4}}, "states_at_the_fermi_level_per_eV_per_atom": 0.45, "mean_states_per_eV_per_atom_in_ranges_from_the_fermi_level": {"−1.5 to 0 eV": 0.39, "−0.3 to 0 eV": 0.46, "0 to 0.3 eV": 0.39, "0 to 1.5 eV": 0.4}, "shares_at_the_fermi_level_percent": {"Al 3p": 26, "Pt 5d": 24, "Sr 4d": 18, "Sn 5p": 14, "Sn 5s": 1, "the rest": 17}, "states_at_the_fermi_level_per_eV_per_atom_of_its_element": {"Sr 4d": 0.41, "Pt 5d": 0.27, "Al 3p": 0.39, "Sn 5s": 0.035, "Sn 5p": 0.61}}, "ground_state": {"method": "r²SCAN", "program": "our DFT code", "energy_above_hull_meV_per_atom": 41, "magnetic_order": "none"}, "notes_on_the_results": {"notes": ["Within 1.5 eV of the Fermi level the density of states, per eV and atom and averaged over about 0.1 eV, is highest (0.50) at −0.40 eV. Within 1.5 eV of the Fermi level it is lowest (0.26) at −1.15 eV."]}, "run_times": {"this_property": ["Our DFT code, r²SCAN single point with density of states, 2 runs (10 atoms, 256 k-points, 1,575-point k-mesh for the density of states): 29 to 33 s each on 16 vCPUs (AMD EPYC).", "Of these, the runs added for the analysis of the shells (methods run: r²SCAN) used 7.7 vCPU-minutes.", "Of these, the runs added for the analysis of the Fermi level (methods run: r²SCAN) used 8.8 vCPU-minutes.", "A calculation may also rest on runs that weren't added for it."]}}